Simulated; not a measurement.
{"formula": "LaTa2O5N", "space_group": "Pc", "property": "Bader charges", "method": {"name": "r²SCAN, with Bader's analysis of the density", "program": "our DFT code", "known_error": "In our tests on over 100 crystals, our DFT code's and VASP's mean charges of an element differed by 0.01 e in the median, and by about 0.3 e at most, in perchlorates, where our DFT code's match a calculation with all the electrons."}, "notes": ["Sites are numbered by element in the order of the structure's list, and are given only where an element's atoms differ by 0.05 e or more.", "A Bader charge is not an oxidation state: in a salt it's usually smaller, and in an alloy it also counts how the atoms share the space.", "Our own script averages the atoms' charges, and gives any maximum of the density on a bond between two like atoms of a non-metal or metalloid to those atoms.", "The values leave out spin–orbit coupling.", "The remaining notes are on the crystal's structure and ground state.", "The gap in r²SCAN is typically 20 to 30% too narrow, by our tests."], "caution": "The crystal's structure or ground state is in some doubt; see the notes after the results.", "structure": {"cell": {"a": 7.67, "b": 5.508, "c": 11.176, "beta": 90.03}, "sites": [["La", "2a", 0, 0.2054, 0], ["La", "2a", 0.488, 0.2918, 0.9261], ["Ta", "2a", 0.2442, 0.2084, 0.3212], ["Ta", "2a", 0.252, 0.2873, 0.6177], ["Ta", "2a", 0.7391, 0.2202, 0.3231], ["Ta", "2a", 0.7424, 0.2888, 0.6105], ["O", "2a", 0.1852, 0.3794, 0.1754], ["O", "2a", 0.2077, 0.4802, 0.4428], ["O", "2a", 0.2784, 0.0275, 0.4957], ["O", "2a", 0.4975, 0.3989, 0.5911], ["O", "2a", 0.6954, 0.1201, 0.7557], ["O", "2a", 0.71, 0.0271, 0.4926], ["O", "2a", 0.781, 0.4801, 0.4435], ["O", "2a", 0.8031, 0.3833, 0.176], ["O", "2a", 0.9926, 0.1049, 0.3475], ["O", "2a", 0.9917, 0.2085, 0.6102], ["N", "2a", 0.2946, 0.1234, 0.7608], ["N", "2a", 0.4962, 0.2974, 0.3213]], "relaxed_in": "r²SCAN", "starting_structure": "a calculated one from the Alexandria database"}, "values": {"mean_charges_e": {"La": 2.21, "Ta": 2.93, "O": -1.3, "N": -1.54}, "charges_of_unlike_sites_e": {"La1": 2.23, "La2": 2.18, "Ta1": 2.89, "Ta2": 2.89, "Ta3": 2.9, "Ta4": 3.02, "O1": -1.29, "O2": -1.34, "O3": -1.33, "O4": -1.29, "O5": -1.28, "O6": -1.32, "O7": -1.32, "O8": -1.28, "O9": -1.31, "O10": -1.28}, "mean_basin_volumes_Å3": {"La": 18.1, "Ta": 9.4, "O": 13.2, "N": 15.1}}, "ground_state": {"method": "r²SCAN", "program": "our DFT code", "energy_above_hull_meV_per_atom": 31, "magnetic_order": "none"}, "notes_on_the_results": {"notes": ["The remaining notes are on the crystal's structure and ground state.", "Another structure of this formula, one from the Materials Project in space group P2_1, lies 5 meV per atom below the crystal."]}, "run_times": {"this_property": ["Our DFT code, r²SCAN single point with Bader charges (36 atoms, 105 k-points): 42 s on 16 vCPUs (AMD EPYC)."]}}